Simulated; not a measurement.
{"property": "adsorption energy", "adsorbate": "AcOH", "adsorbate_name": "acetic acid", "adsorbate_formula": "C2H4O2", "surface": "bare α-Al₂O₃(1-102)", "series": ["Adsorption of AcOH on bare Al₂O₃, changing its form and face", "Adsorption of AcOH on α-Al₂O₃(1-102), changing how the surface is ended"], "definition": "The energy of the slab with one adsorbate, less those of the relaxed clean slab and the free adsorbate, so that a negative one means binding. It has no zero-point, thermal or spin–orbit term.", "method": "Plane-wave PAW DFT, with a dipole correction and Gaussian smearing of 0.01 eV, extrapolated to none. r²SCAN+rVV10 relaxed the slabs at a cutoff of 570 eV with the Γ point. rev-vdW-DF2, RPBE-D3, HSE06-D3 and ωB97M-V are self-consistent single points on those structures, at 510 eV (570 for ωB97M-V). D3 is the dftd3 library's, with zero damping for RPBE and Becke–Johnson damping for HSE06. The free adsorbate is in a box, at Γ. The DFT code's cutoffs are the middle of a smooth edge, and its single points have its search for lower electronic states. The slab's runs have no spin, and that with the adsorbate was tested for a magnetic state.", "slab": "The slab was cut from the bulk crystal, with 3 layers of five planes, of which the lowest is held. Its back is bare and relaxed. Its cell has 90 O and 60 Al, and one adsorbate on one side, which is 0.82 per nm².", "search": "The learned potential PET-MAD with D3 and another learned potential proposed poses from 240 starts and 48 further moves. DFT took a few steps in 12 trials, and went on to relax 4. The search was for the whole molecule, and didn't look for its reactions, whose products may lie much lower. Starts were put in contact, so a barrier may lie between the gas and a structure here.", "known_errors": "Against 25 measured energies of small molecules on bare MgO, TiO₂ and ZnO, r²SCAN+rVV10 passed our check. It missed them by 0.12 eV on average (20% of their mean), always binding too strongly, and changes between like cases by 0.08 eV (23%). The other methods' errors in the energies were 9% in rev-vdW-DF2, 17% in RPBE-D3, 24% in HSE06-D3 and 19% in ωB97M-V. In 76 adsorptions of molecules on silicon and, less often, its oxide and nitride, mostly weak ones, the mean differences from our values corrected to CCSD(T) were 8% (0.05 eV) for r²SCAN+rVV10, 10% for rev-vdW-DF2, 12% for ωB97M-V, 15% for RPBE-D3 and 17% for HSE06-D3. In 70 random cases, two searches that were at least as thorough as this one differed by over 0.05 eV in five (by up to 1.2 eV, or about 50%), and in a sixth only one of them found a minimum with the molecule whole. So a lower structure is missed in a few per cent or more. In 25 cases, 1.3 to 2 times the area moved the energy by 0.02 eV on average (1%), and 0.19 at most. In 27 cases on nine crystalline faces, a slab half as thick again moved it by 0.01 eV on average (1%) and 0.08 at most, but on rutile TiO₂(110) the thickness moved it by up to 0.3 eV (12%).", "adsorption_energy_eV": {"r²SCAN+rVV10": -2.04, "rev-vdW-DF2": -1.79, "RPBE-D3": -1.51, "HSE06-D3": -1.92, "ωB97M-V": -2.04}, "agreement": "The 5 functionals agree on the sign. They span 0.53 eV, or 26% of r²SCAN+rVV10's value.", "lower_product_from_another_start": {"about": "So in r²SCAN+rVV10 the whole adsorbate is at best metastable. The barrier to this wasn't calculated and may be high, and other products may lie lower.", "binding": "It is split into C2H3O2 (bonded to the surface's Al) and H (bonded to the surface's O). Within the adsorbate 1 O–H bond opened.", "energy_from_the_same_zero_eV": {"r²SCAN+rVV10": -3.14, "rev-vdW-DF2": -2.83, "RPBE-D3": -2.65, "HSE06-D3": -3.02, "ωB97M-V": -3.15}}, "log10_of_the_desorption_rate_per_s": {"about": "Only an estimate, which takes the binding energy for the barrier. Its prefactor of 1e16 per second is assumed, and could be off by two or three powers of ten. Each 0.1 eV of error in the energy is about another, and r²SCAN+rVV10 mostly binds too strongly, so the true rate is probably higher, and may lie outside the range. A reaction may come first.", "150 °C": {"r²SCAN+rVV10": -8, "range_over_the_functionals": [-8, -2]}, "300 °C": {"r²SCAN+rVV10": -2, "range_over_the_functionals": [-2, 3]}}, "in_r²SCAN+rVV10": {"geometry": {"about": "A bond here is a distance within 0.4 Å of the sum of two covalent radii, or 0.3 Å with H.", "binding": "2 of its O are each bonded to 1 Al of the surface; 1 of its C is bonded to 1 O of the surface.", "bonds_to_the_surface": {"adsorbate O (which had bonds to 1 C) to surface Al (which had bonds to 5 O)": {"ang": [1.85], "bond_index_ICOBI": [0.49]}, "adsorbate O (which had bonds to 1 C and 1 H) to surface Al (which had bonds to 5 O)": {"ang": [1.89], "bond_index_ICOBI": [0.39]}, "adsorbate C (which had bonds to 1 C and 2 O) to surface O (which had bonds to 3 Al)": {"ang": [1.51], "bond_index_ICOBI": [0.79]}}, "height_of_its_lowest_O_over_the_outermost_O_ang": 1.29, "its_most_changed_bonds_free_and_adsorbed_ang": {"C–O": [[1.356, 1.552], [1.203, 1.293]], "O–H": [[0.968, 0.975]], "C–C": [[1.496, 1.502]]}, "largest_move_in_the_slab_but_for_H_ang": {"Al": 0.28}, "shortest_distance_to_its_periodic_images_ang": 7.81}, "parts_of_the_energy_eV": {"straining_the_slab": 1.31, "straining_the_adsorbate": 2.16, "joining_the_two_in_those_shapes": -5.51}, "rVV10's_term_within_the_whole_eV": -0.35, "bader_charges_e": {"net_on_the_adsorbate's_atoms": -0.35, "at_its_closest_bonds_before_and_after": {"adsorbate O (which had bonds to 1 C)": [-1.23, -1.4], "adsorbate O (which had bonds to 1 C and 1 H)": [-1.15, -1.19], "surface Al (which had bonds to 5 O)": [2.58, 2.6], "adsorbate C (which had bonds to 1 C and 2 O)": [1.64, 1.48]}}, "dipole_of_the_free_adsorbate_debye": 1.77, "shift_of_the_vacuum_level_on_adsorption_eV": -0.21, "other_relaxed_structures": [{"binding": "1 of its O is bonded to 1 Al of the surface.", "closest_bonds": ["adsorbate O (which had bonds to 1 C) to surface Al (which had bonds to 5 O), 1.92 Å"], "energy_from_the_same_zero_eV": -1.47}], "structure": {"about": "In Å, from the slab's nearest atom, with z along the outward normal.", "cell_ang": [[10.798, 0.0, 0.0], [0.674, 11.272, 0.0], [0.0, 0.0, 30.0]], "adsorbate": ["C -0.15 -0.24 2.42", "C -0.80 0.39 1.22", "O -2.09 0.28 1.14", "O -0.42 1.89 1.23", "H -0.63 0.12 3.32", "H 0.91 0.01 2.45", "H -0.28 -1.32 2.35", "H -1.25 2.39 1.24"], "nearest_atoms_of_the_slab": ["O 0.00 0.00 0.00", "Al -3.15 0.71 -0.32", "Al 0.31 1.91 -0.52", "O -2.13 4.08 -0.15", "O -1.58 1.55 -1.18", "O -2.34 -0.98 -1.17", "O -0.41 -2.65 -0.15", "O 2.05 1.85 -0.19", "O -4.58 -0.42 -0.16", "O 0.08 3.62 -1.14", "O -4.09 2.24 -0.15", "Al 0.95 -1.54 -0.58", "Al -0.94 -0.06 -1.93", "Al -1.73 3.25 -1.89", "Al -0.80 5.28 -0.60", "Al -2.14 -2.74 -0.59", "Al -3.87 4.00 -0.57", "O 0.63 1.12 -2.24"]}}, "orbital_levels_from_the_vacuum_eV": {"about": "A thin slab's edges differ from a thick crystal's, and may be those of either face. An empty level within 1.2 eV of the vacuum is left out.", "r²SCAN+rVV10": {"clean_slab_over_the_whole_zone": {"highest_filled": -6.55, "lowest_empty": -1.76}, "free_adsorbate": {"highest_filled": -6.82}, "with_the_adsorbate_on_the_mesh": {"highest_filled": -6.32, "lowest_empty": -1.54, "shares_of_those_on_the_adsorbate": [0.0, 0.06]}}, "HSE06": {"clean_slab_over_the_whole_zone": {"highest_filled": -7.35, "lowest_empty": -1.57}, "free_adsorbate": {"highest_filled": -7.8}, "with_the_adsorbate_on_the_mesh": {"highest_filled": -7.12, "lowest_empty": -1.36, "shares_of_those_on_the_adsorbate": [0.0, 0.07]}}}, "runs_below": "They are those on the slab with its adsorbate, and any that ran out of memory. The references' had like inputs, and are left out with their warnings. The first steps were stopped after six on purpose, which the DFT code can call a failure.", "run_times": ["relaxations with a learned potential, and not DFT (158 atoms): 37 s on one shared H100.", "search for poses with the learned potential PET-MAD-S 1.6.0 and D3 (158 atoms): 1,519 s on 16 vCPUs (AMD EPYC).", "r²SCAN+rVV10 first steps from several poses in the DFT code, 4 runs (158 atoms): 125 to 455 s each on 8 vCPUs (AMD EPYC, Intel Xeon).", "r²SCAN+rVV10 relaxation, 4 runs (158 atoms): 58 to 693 s each on 8 vCPUs (AMD EPYC, Intel Xeon).", "r²SCAN+rVV10 single point, 3 runs (158 atoms): 87 to 259 s each on 8 vCPUs (AMD EPYC, Intel Xeon).", "rev-vdW-DF2 and RPBE single points, 2 runs (158 atoms): 30 to 34 s each on 8 vCPUs (AMD EPYC).", "HSE06 single point, 2 runs (158 atoms): 317 to 604 s each on 8 vCPUs (AMD EPYC, Intel Xeon).", "ωB97M-V single point, 2 runs (158 atoms): 718 to 2,394 s each on 8 vCPUs (AMD EPYC, Intel Xeon)."]}